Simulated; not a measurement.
{"property": "formation energy and charge levels of a defect in a 2D semiconductor or insulator", "host": "monolayer ZrNCl (β)", "formula": "ZrNCl", "defect": "an adatom of N", "symbol": "N_ad", "series": ["Adatoms on monolayer ZrNCl, with what is put in changing", "Monolayers with N as an adatom, with the host changing"], "method": "Plane-wave PAW DFT in our DFT code, on a free-standing monolayer that repeats only in its plane, with no symmetry and no vibrations. r²SCAN+rVV10 made 108 rough relaxations in a cell of 72 sites at one k-point, from different sites, remade bonds, random moves and net spins, and from the lowest neutral shapes among 120 relaxations in the learned potential PET-MAD and in another. r²SCAN+rVV10 relaxed the lowest few at each charge in the main cell of 162 sites at Γ, and HSE06, which has no dispersion here, relaxed the lowest few of those, and each charge's shape at the next. r²SCAN+rVV10 also tried HSE06's lowest. rev-vdW-DF2 relaxed only r²SCAN+rVV10's lowest, or failing that HSE06's. Each of these three functionals has its own lattice, which is held. Forces were brought under 0.025 eV/Å. The charges from −2 to +2 were tried. The screened hybrid is a single point on HSE06's structure. It is r²SCAN with a share of exact exchange that follows the sheet's calculated screening, from 16% at short range to 100% at long range. Spin–orbit coupling is only in the values that name it, which are single points with any moment along the normal. Each listed charge's lowest state in the main cell was tested by our DFT code's search for lower electronic states. A charged cell is corrected to a lone defect by our own form of the dielectric-slab correction (after Komsa and others, Phys. Rev. X 4, 031044), with r²SCAN+rVV10's static polarisabilities and the far atoms' potentials.", "lab_check_and_known_error": "This kind missed its lab check for levels, sites and ionisation energies, and passed it for the type of doping. The levels were measured by tunnelling in Mo and W dichalcogenides on substrates, while these sheets are free, and are themselves uncertain by 0.1 to 0.35 eV. With spin–orbit shifts added, HSE06's one-electron levels missed 21 measured depths by 0.30 eV on average (14% of the gap, against a mark of 10%), mostly by being shallower, and ordered 87% of clearly different pairs rightly. Its charge transition levels missed 12 by 0.29 eV (15%), the screened hybrid's by 0.27 (14%), and both ordered only 55% rightly. HSE06 had the measured type of doping in 24 of 26 cases, and the site, shape or spin in 10 of 14, some of them measured on thicker crystals, and two hosts' ionisation energies missed by 3% on average. Before doubtful measurements were set aside those were 25 of 29, 10 of 15 and, for three hosts, 6%. No formation energy was checked against a measurement. In r²SCAN+rVV10, and mostly in Mo and W dichalcogenides, a cell about twice as large moved formation energies and levels by 0.02 eV on average (under 1% of the mean energy or gap), though a shallow carrier's can move by 0.2. In that functional VASP repeated 49 formation energies to 0.02 eV on average (0.7% of their mean size), and 99 levels to under 0.01 eV (0.3% of the gap). In 59 cases from across this kind, a search with three times the starts found an HSE06 state that was over 0.1 eV lower (4% of a typical gap) at 10 of 195 charges, by up to 0.85 eV, though at none in a Mo or W dichalcogenide.", "definitions": "A defect counts as named while its guests stay near their sites and no other atom leaves its own by most of a bond. Other defects of the same atoms, such as swaps, weren't searched in full. Charge transition levels are thermodynamic, between the lowest shapes and spins found at each charge, and include the weakly screened energy of charging a sheet in vacuum. Of the band gaps, only the screened hybrid's and G₀W₀'s have that energy too, so a level just beyond another method's edge (a negative depth) can be inside a free sheet's gap. The screened hybrid's depths can be a few tenths of an eV too large, as its gap is mostly wider than G₀W₀'s and lacks spin–orbit coupling. A substrate or a dielectric would narrow the gap, and make donors and acceptors shallower. A carrier spreads over the cell if its mean weight on the outer half of the atoms is over 60% of that on all. A charge that is only such a carrier isn't counted, and a method that doesn't hold a charge has no value for its levels. A defect that is positive at mid-gap acts as a donor, and one that is negative as an acceptor, while a neutral one may still be a deep trap. There two charges are given where a level lies within 0.1 eV, and a neutral defect's spread carrier counts as given up. The screening length is 2π times the in-plane polarisability. One-electron levels are Kohn–Sham eigenvalues above that method's valence band, aligned by the far atoms with no charge correction. They're among the ten bands on either side of the last filled one, less those that spread over the cell. Without spin or spin–orbit coupling each holds two electrons. HSE06's solid reservoirs have r²SCAN+rVV10's cells, which are scaled to its own minimum unless they hold layers, chains or molecules. In a limit that is rich in one of the host's elements, the monolayer sets the other's, and no further compound is considered. A method in which the monolayer is unstable against its elements has no such limits. Heights count from the bent sheet, and nearest atoms are in Å from the defect's middle, with z along the normal. Moments are Hirshfeld's. A small v is a vacancy.", "notes": ["In HSE06 and r²SCAN+rVV10 neutral N_ad is metastable, since the same atoms are lower as another defect, which is described at the end. No barrier between them was calculated, and no other neutral value is of that form.", "At the charge +2 the atoms ended in HSE06 as another defect than when neutral, or didn't settle, so the levels and the stable charges leave it out.", "At the charge -1 the atoms ended in HSE06 as another defect than when neutral, or didn't settle, so the levels and the stable charges leave it out.", "In r²SCAN+rVV10 the level to the charge -2 lies well inside the conduction band, and isn't listed."], "host_values": {"lattice_constants_Å": {"HSE06": [3.604], "r²SCAN+rVV10": [3.604], "rev-vdW-DF2": [3.609]}, "bonds_in_HSE06_Å": {"Zr–N": [2.13, 2.15], "Zr–Cl": [2.75]}, "band_gap_eV": {"HSE06": 2.89, "screened hybrid": 3.88, "r²SCAN+rVV10": 2.19, "rev-vdW-DF2": 1.91, "r²SCAN+rVV10 with spin–orbit coupling": 2.19, "G₀W₀ from r²SCAN, on HSE06's structure": 3.54}, "valence_band_from_the_vacuum_eV": {"HSE06": -7.43, "screened hybrid": -7.97, "r²SCAN+rVV10": -6.95, "rev-vdW-DF2": -6.88, "r²SCAN+rVV10 with spin–orbit coupling": -6.95}, "static_screening_length_in_r²SCAN+rVV10_Å": 63.2, "carriers_trapped_by_the_perfect_sheet": {"about": "In the same cells and methods, the sheet with no defect was searched for a pair of holes or of electrons that traps itself, from joined atoms and broken bonds, and in HSE06 for a single carrier, from a few distortions. A positive depth means that they are lower trapped than in the band, and a negative one that the state is metastable. No barrier to trapping was calculated, and none of this was checked against a measurement.", "states": [{"carriers": "two holes", "structure_in_HSE06": "Of the host's atoms, these have drawn together: N–N from 2.69 to 1.55 Å.", "transition": "(+2/0)", "above_the_valence_band_eV": {"HSE06": -0.13, "screened hybrid": 0.3, "r²SCAN+rVV10": -0.67}}]}, "formation_energy_eV_per_formula_unit": {"HSE06": -5.98, "r²SCAN+rVV10": -6.49, "rev-vdW-DF2": -5.94}}, "formation_energy_when_neutral_eV": {"caution": "Some of these results are doubtful; see the notes after them.", "from N₂ gas": {"HSE06": 5.12, "r²SCAN+rVV10": 4.88, "rev-vdW-DF2": 4.83}, "notes_on_the_results": {"caution": ["At the charge 0 the same atoms were 1.3 eV lower as another defect, in HSE06, which isn't counted."]}}, "energy_released_as_the_free_neutral_atom_joins_the_sheet_eV": {"HSE06": -0.22, "r²SCAN+rVV10": -0.08, "rev-vdW-DF2": 0.33}, "charge_with_the_Fermi_level_at_mid_gap": {}, "charges_stable_within_the_gap": {"HSE06": [1, 0], "screened hybrid": [1, 0]}, "charge_transition_levels": [{"transition": "(+1/0)", "caution": "Some of these results are doubtful; see the notes after them.", "from_the_vacuum_eV": {"HSE06": -6.89, "screened hybrid": -7.2, "r²SCAN+rVV10": -7.12, "rev-vdW-DF2": -6.88, "r²SCAN+rVV10 with spin–orbit coupling": -7.12}, "above_the_valence_band_eV": {"HSE06": 0.54, "screened hybrid": 0.77, "r²SCAN+rVV10": -0.17, "rev-vdW-DF2": 0.0, "r²SCAN+rVV10 with spin–orbit coupling": -0.17}, "below_the_conduction_band_eV": {"HSE06": 2.35, "screened hybrid": 3.11, "r²SCAN+rVV10": 2.36, "rev-vdW-DF2": 1.92, "r²SCAN+rVV10 with spin–orbit coupling": 2.36}, "notes_on_the_results": {"caution": ["At the charge +1 the same atoms were 0.9 eV lower as another defect, in HSE06, which isn't counted. At the charge 0 the same atoms were 1.3 eV lower as another defect, in HSE06, which isn't counted."]}}], "agreement_of_the_methods": "HSE06, r²SCAN+rVV10 and rev-vdW-DF2 agree on the sign of the formation energy from the elements, and span 0.29 eV, or 6% of the largest. From the vacuum, the 4 functionals' (+1/0) levels span 0.32 eV, or 11% of HSE06's gap.", "states": [{"charge": 1, "method": "HSE06", "net_spin_μB": 0, "structure": "One N lies 0.36 Å beyond the sheet's outer plane of atoms, bridging two atoms, with 2 Cl at 1.74 Å and 1 Zr at 2.28 Å. Of the host's atoms, these have drawn apart: Cl–Zr from 2.75 to 3.23 Å, Cl–Zr from 2.75 to 3.25 Å and Cl–Zr from 2.75 to 3.66 Å (×2).", "Bader_charges_e": ["N -0.57"], "one_electron_levels_in_the_gap_eV": {"HSE06": [], "r²SCAN+rVV10 with spin–orbit coupling": []}, "charge_correction_eV": 0.89, "nearest_atoms": ["N 0.00 0.00 3.49", "Cl -0.08 1.72 3.71", "Cl -1.52 -0.81 3.71", "Zr 0.60 -0.37 1.32", "Cl 2.47 -1.45 3.11", "N -1.24 0.70 0.96", "N 2.32 0.75 0.94", "N 0.49 -2.41 0.94", "Cl -3.23 1.85 3.09", "Zr -1.33 2.80 1.32", "Zr -3.11 -0.28 1.32"], "next_states_found": [{"higher_by_eV": {"HSE06": 0.87}, "net_spin_μB": 0, "structure": "One N lies 1.32 Å beyond the sheet's outer plane of atoms, bridging two atoms, with 2 Cl at 1.79 Å. Of the host's atoms, these have drawn apart: Cl–Zr from 2.75 to 3.34 Å and Cl–Zr from 2.75 to 3.35 Å."}]}, {"charge": 0, "method": "HSE06", "net_spin_μB": 1, "structure": "One N lies 0.33 Å beyond the sheet's outer plane of atoms, with 1 Cl at 1.67 Å and 1 Zr at 2.26 Å. Of the host's atoms, these have drawn apart: Cl–Zr from 2.75 to 3.33 Å.", "largest_moments_μB": ["N 0.75", "Cl 0.13"], "Bader_charges_e": ["N -0.60"], "one_electron_levels_in_the_gap_eV": {"HSE06": ["0.22: up, filled, 70% on N, 21% on Cl, 9% on Zr", "0.60: down, filled, 70% on N, 20% on Cl, 9% on Zr"], "r²SCAN+rVV10 with spin–orbit coupling": ["0.32: filled", "0.69: filled"]}, "nearest_atoms": ["N 0.00 0.00 3.48", "Cl 1.45 -0.83 3.49", "Zr -0.82 0.48 1.43", "Cl -2.74 -0.61 3.13", "Cl -0.84 2.68 3.13", "N -0.73 -1.62 0.96", "N 1.04 1.45 0.96", "Zr 1.05 -2.72 1.31", "Zr 2.88 0.45 1.31", "Cl -0.75 -3.74 3.14", "Cl 2.86 2.52 3.14", "N -2.61 1.51 0.89", "N 2.84 -1.64 0.89"], "next_states_found": [{"higher_by_eV": {"HSE06": 1.95}, "net_spin_μB": 1, "structure": "One N lies 0.37 Å beyond the sheet's outer plane of atoms, bridging two atoms, with 2 Cl at 1.74 Å and 1 Zr at 2.29 Å. Of the host's atoms, these have drawn apart: Cl–Zr from 2.75 to 3.24 Å, Cl–Zr from 2.75 to 3.25 Å and Cl–Zr from 2.75 to 3.66 Å (×2)."}]}], "lowest_neutral_shapes_of_the_search": [{"method": "r²SCAN+rVV10, roughly, in the small cell", "above_the_lowest_eV": 0.0, "net_spin_μB": 1, "structure": "One N lies 0.34 Å beyond the sheet's outer plane of atoms, with 1 Cl at 1.69 Å and 1 Zr at 2.26 Å. Of the host's atoms, these have drawn apart: Cl–Zr from 2.75 to 3.33 Å."}, {"method": "r²SCAN+rVV10, roughly, in the small cell", "above_the_lowest_eV": 0.01, "net_spin_μB": 1, "structure": "One N lies 0.26 Å beyond the sheet's outer plane of atoms, with 1 Cl at 1.67 Å and 1 Zr at 2.25 Å. Of the host's atoms, these have drawn apart: Cl–Zr from 2.75 to 3.21 Å and Cl–Zr from 2.75 to 3.43 Å."}, {"method": "r²SCAN+rVV10, roughly, in the small cell", "above_the_lowest_eV": 0.97, "net_spin_μB": 1, "structure": "One N lies 2.65 Å beyond the sheet's outer plane of atoms, in line with a site of N along the normal, with 3 Cl at 3.36 Å and 3 Zr at 4.90 Å. No covalent bond's length joins the N to the sheet."}, {"method": "r²SCAN+rVV10, roughly, in the small cell", "above_the_lowest_eV": 0.97, "net_spin_μB": 1, "structure": "One N lies 2.62 Å beyond the sheet's outer plane of atoms, in line with a site of Zr along the normal, with 3 Cl at 3.32 and 3.34 (×2) Å and 1 Zr at 4.41 Å. No covalent bond's length joins the N to the sheet."}], "the_same_neutral_atoms_as_another_defect": {"lower_by_eV": {"HSE06": 1.3, "r²SCAN+rVV10": 1.37}, "method": "HSE06", "net_spin_μB": 1, "structure": "One N lies 0.67 Å from the sheet's middle plane, with 1 N at 1.32 Å and 4 Zr at 2.09 (×2), 2.38 and 2.89 Å."}, "run_times": ["r²SCAN+rVV10 single point in our DFT code (72 atoms): 18 s on 4 vCPUs (AMD EPYC).", "r²SCAN+rVV10 rough relaxations of the search, up to eight in turn, in our DFT code, 19 runs (73 atoms): 166 to 9,845 s each on 4 vCPUs (AMD EPYC, Intel Xeon).", "relaxations with a learned potential, and not DFT (73 atoms): 9 s on one shared H100.", "relaxations with the learned potential PET-MAD, and not DFT (73 atoms): 313 s on 16 vCPUs (AMD EPYC).", "r²SCAN+rVV10 single point in our DFT code, 6 runs (162 to 163 atoms): 46 to 221 s each on 16 vCPUs (AMD EPYC, Intel Xeon).", "r²SCAN+rVV10 relaxation in our DFT code, 12 runs (163 atoms): 80 to 1,035 s each on 16 vCPUs (AMD EPYC, Intel Xeon).", "HSE06 single point in our DFT code (162 atoms): 19 s on one H200.", "HSE06 relaxation in our DFT code, 14 runs (163 atoms): 15 to 67 s each on one H100.", "r²SCAN+rVV10 search for a lower electronic state in our DFT code, 5 runs (163 atoms): 205 to 521 s each on 16 vCPUs (AMD EPYC, Intel Xeon).", "HSE06 search for a lower electronic state in our DFT code, 5 runs (163 atoms): 40 to 67 s each on one H100.", "screened hybrid single point in our DFT code (162 atoms): 34 s on one H200.", "screened hybrid single point with a search for a lower electronic state in our DFT code, 4 runs (163 atoms): 51 to 129 s each on one H100.", "rev-vdW-DF2 single point in our DFT code (162 atoms): 36 s on 16 vCPUs (AMD EPYC).", "rev-vdW-DF2 relaxation with a search for a lower electronic state in our DFT code, 4 runs (163 atoms): 203 to 333 s each on 16 vCPUs (AMD EPYC, Intel Xeon).", "r²SCAN+rVV10 spin–orbit single point in our DFT code (162 atoms): 17 s on one H200.", "r²SCAN+rVV10 spin–orbit single point with a search for a lower electronic state in our DFT code, 4 runs (163 atoms): 25 to 41 s each on one H100."]}